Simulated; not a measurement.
{"formula": "Rb3InI4", "space_group": "Cmmm", "property": "spin–orbit splittings at the band edges", "method": {"name": "r²SCAN with spin–orbit coupling", "program": "dft", "known_error": "In our tests on 11 semiconductors with no atom heavier than tellurium, r²SCAN's split-off energies were typically 5% under the measured ones (in Carrier and Wei, arXiv:cond-mat/0403409), while its gaps are usually too narrow, and its spin splittings have had only one test against measurement (Sakano et al., arXiv:1205.3005)."}, "notes": ["The bands, and so the gap, were made self-consistent with spin–orbit coupling, with no atom moved.", "The crystal has an inversion, which with time reversal keeps every level twofold, so no band's spins are split.", "Coordinates of k are in the reciprocal axes of the conventional cell.", "The remaining notes are on the crystal's structure and ground state.", "The gap of a halide in r²SCAN+rVV10 is typically 25 to 35% too narrow, by our tests."], "structure": {"cell": {"a": 10.195, "b": 14.412, "c": 5.097}, "sites": [["Rb", "2a", 0, 0, 0], ["Rb", "4f", 0.25, 0.25, 0.5], ["In", "2b", 0.5, 0, 0], ["I", "4h", 0.2593, 0, 0.5], ["I", "4i", 0, 0.2551, 0]], "relaxed_in": "r²SCAN+rVV10", "starting_structure": "a calculated one from the Alexandria database"}, "values": {"r²SCAN_gap_without_the_coupling_eV": 3.31, "r²SCAN_gap_with_the_coupling_eV": 3.23, "valence_top_at": "near k = (0, 0, 0.33)", "conduction_bottom_at": "zone-boundary point k = (0.5, 0.5, 0)", "valence_spin_splitting_meV": 0, "valence_spin_splitting_coefficient_α_eV_Å": 0, "conduction_spin_splitting_meV": 0, "conduction_spin_splitting_coefficient_α_eV_Å": 0}, "ground_state": {"method": "r²SCAN+rVV10", "program": "dft", "energy_above_hull_meV_per_atom": 24, "magnetic_order": "none"}, "notes_on_the_results": {"notes": ["Without the coupling, neither edge is a threefold level that lies clear of the other bands, so no split-off energy is given."]}, "run_times": {"this_property": ["r²SCAN single point, 2 runs (8 atoms): 8 s (32 k-points) and 17 s (120 k-points) on 4 vCPUs (Intel Xeon).", "r²SCAN single point with band energies, 3 runs (8 atoms, 32 k-points): from 10 s (bands at 10 k-points) to 20 s (bands at 35 k-points) on 4 vCPUs (Intel Xeon), summing to 44 s.", "r²SCAN+SOC single point with band energies (8 atoms, 32 k-points, with a search for the band edges over many further k-points): 10 s on 16 vCPUs (Intel Xeon).", "Together these used 7.3 vCPU-minutes."]}}